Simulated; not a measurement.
{"formula": "K2LiFeH6", "space_group": "P-3m1", "property": "altermagnetism and spin splitting", "method": {"name": "r²SCAN", "program": "dft", "known_error": "Its classing of a given order agreed with a second analysis for all 137 antiferromagnets in our tests, so it is as sure as the calculated order and structure."}, "notes": ["These values belong to the calculated collinear order, which may well not be the real one, and another order would have others.", "The remaining notes are on the crystal's structure and ground state.", "r²SCAN can choose the wrong magnetic order, or give one to a crystal that really has none."], "caution": "The crystal's structure or ground state is in some doubt; see the notes after the results.", "structure": {"cell": {"a": 5.619, "c": 4.785}, "sites": [["K", "2d", "1/3", "2/3", 0.276], ["Li", "1a", 0, 0, 0], ["Fe", "1b", 0, 0, 0.5], ["H", "6i", 0.1326, 0.8674, 0.7009]], "relaxed_in": "r²SCAN", "starting_structure": "a calculated one, made by putting other elements into a structure from the Materials Project or the Crystallography Open Database and relaxing it with the learned potential PET-OMat"}, "values": {"is_altermagnet": false, "largest_spin_moment_within_a_sphere_μB": 0.87}, "ground_state": {"method": "r²SCAN", "program": "dft", "energy_above_hull_meV_per_atom": 0, "magnetic_order": "antiferromagnetic"}, "notes_on_the_results": {"notes": ["In the calculated order, spins are opposed in all of the Fe–Fe pairs at 4.79 Å and in 2/3 at 5.62 Å. The real crystal's pattern can be another.", "It isn't an altermagnet, since a translation takes one spin's atoms to the other's, which makes the two spins' bands the same at every k-point. None of the orders that were searched is one.", "The remaining notes are on the crystal's structure and ground state.", "In its magnetic order, a distortion strains the crystal by up to 0.5% and shifts atoms by up to 0.03 Å, which is averaged out in the structure that is given.", "Without a U, the gap in r²SCAN of a compound with moments on an open d shell can be several times too narrow."]}}